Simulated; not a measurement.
{"formula": "CdBeS2", "space_group": "Pmc2_1", "property": "spontaneous polarisation and its reversal", "method": {"name": "r²SCAN, by the Berry phase along a path from a relaxed non-polar structure, at 0 K", "program": "The DFT code, with our own scripts for that structure, the path, the branch and the barrier", "known_error": "In our tests on 22 ferroelectric phases, the polarisation at 0 K was typically 28% from the one measured at finite temperature and usually too high, by half or more in all five with barriers under 5 meV per atom. At worst it was 6.6 times the measured one in SrBi₂Ta₂O₉ and 3.5 times in Sn₂P₂S₆, or 1.9 and 2.3 times other published values, which we took up only after seeing those misses. No measurement tests the barrier or the field."}, "notes": ["The polarisation is the change from the reference, a non-polar structure halfway to the reversed crystal, on the one branch that the Berry phase follows over 7 points of a path from there to the crystal, which are interpolated and not relaxed. It is the charge that this route carries, and one that moves other atoms, or turns whole molecules, can give another size or the opposite sign.", "The reference was relaxed with its symmetry held, and is given with its own axes, origin and order of sites.", "The shifts of the crystal's sites run from the reference to the crystal, and are measured from the mean of the S atoms.", "The reference is the top of the path. Another route could be easier.", "The ideal field comes from the path's steepest slope of the energy against the polarisation, with the whole crystal turning over at once. Real crystals switch at far lower fields, by moving the walls between domains, if they don't break down first.", "Of five far references that were found, DFT was given only the two that a learned potential, PET-OMat, chose after relaxing each itself. No value here is the potential's.", "References were sought only in the crystal's primitive cell. An antipolar order that needs a larger cell wasn't tried, and could lie far lower, even below the crystal.", "Beside a near reference, a far one is taken for the top of the polar well only where a firm path with a low barrier leads to it.", "The remaining notes are on the crystal's structure and ground state.", "The gap in r²SCAN is typically 20 to 30% too narrow, by our tests."], "caution": "Some of these results are doubtful; see the notes after them.", "values": {"spontaneous_polarisation_μC_per_cm2": 65.5, "switching_barrier_upper_bound_meV_per_atom": 221, "polar_well_depth_upper_bound_meV_per_atom": 221, "ideal_switching_field_upper_bound_MV_per_cm": 42.6, "its_components_along_the_axes_μC_per_cm2": {"c": 65.5}, "quanta_between_branches_μC_per_cm2": {"c": 64.7}, "shifts_along_the_polarisation_Å": {"Cd": 0.81, "Be": 0.77, "S1": 0.23, "S2": -0.23}, "reference_band_gap_eV": 2.44, "reference_energy_above_the_crystal_meV_per_atom": 221, "reference_structure": {"space_group": "Pmma", "cell": {"a": 6.298, "b": 3.801, "c": 6.907}, "sites": [["Cd", "2e", 0.25, 0, 0.1575], ["Be", "2f", 0.25, 0.5, 0.6606], ["S", "2e", 0.25, 0, 0.8006], ["S", "2f", 0.25, 0.5, 0.373]]}}, "structure": {"cell": {"a": 3.695, "b": 6.698, "c": 6.224}, "sites": [["Cd", "2a", 0, 0.1755, 0], ["Be", "2b", 0.5, 0.3453, 0.4942], ["S", "2a", 0, 0.193, 0.4058], ["S", "2b", 0.5, 0.3787, 0.8335]], "relaxed_in": "r²SCAN", "starting_structure": "a calculated one from the Alexandria database"}, "ground_state": {"method": "r²SCAN", "program": "dft", "energy_above_hull_meV_per_atom": 63, "magnetic_order": "none"}, "notes_on_the_results": {"notes": ["The path has a gap at every point that was calculated.", "The search went on to far references, which take a large shear, or a shift of over 1.2 Å for some atom or 0.56 Å as a root mean square. Their paths' values are printed only for comparison, since a real crystal may well not switch by so long a route.", "A far one, in space group P2_1/c, lies 345 meV per atom above the crystal. Its unrelaxed path's barrier is 345 meV per atom, and it carries 63.9 μC/cm².", "A far one, in space group Pmma, lies 215 meV per atom above the crystal. It gives no polarisation, since it has no gap, or one under 0.15 eV, in r²SCAN (whose gaps are usually too narrow)."]}, "run_times": {"this_property": ["r²SCAN relaxation, 5 runs (8 atoms): from 10 s (60 k-points, 5 steps) to 20 s (60 k-points, 11 steps) on 4 vCPUs (AMD EPYC), summing to 72 s.", "r²SCAN relaxation, 2 runs (8 atoms): 7 s (224 k-points, 3 steps) and 9 s (270 k-points, 5 steps) on 16 vCPUs (AMD EPYC).", "r²SCAN single point with band energies, 6 runs (8 atoms): from 5 s (54 k-points, bands at 8 k-points) to 12 s (60 k-points, bands at 136 k-points) on 4 vCPUs (AMD EPYC), summing to 54 s.", "r²SCAN single point with Berry-phase polarisation, 17 runs (8 atoms, 270 k-points): 11 to 18 s each on 4 vCPUs (AMD EPYC), summing to 4.4 min.", "The learned potential PET-OMat, screening of polarisation-switching paths (8 atoms, 5 paths): 15 s on 4 vCPUs (Intel Xeon).", "r²SCAN single point, 2 runs (8 atoms): 15 s (240 k-points) and 19 s (600 k-points) on 4 vCPUs (AMD EPYC).", "Together these used 33 vCPU-minutes."]}}